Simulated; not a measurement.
{"formula": "HfNiSn", "space_group": "F-43m", "property": "relaxed structure and ground state", "method": {"name": "B3LYP", "program": "dft", "in_general": "The crystal is relaxed with density functional theory in a plane-wave PAW code, using B3LYP, a hybrid functional that was fitted to molecules, with a fifth of exact exchange, with spin. DFT starts from a learned potential's guess (PET-MAD or PET-OMat) where that lies near the starting structure, and from the starting structure too where the guess goes far. A few collinear magnetic orders are tried wherever a moment survives, and the relaxation keeps the starting symmetry unless such an order lowers it. All this is at 0 K, for perfectly ordered crystals, without zero-point energy, spin–orbit coupling, a Hubbard U or long-range dispersion forces. Here r²SCAN relaxes each crystal first and searches its magnetic orders. B3LYP then relaxes it again on a coarser k-mesh, and its energy is corrected to the usual mesh by the change that r²SCAN shows between the two. In HSE06, where we tested it, that leaves an error of about 2 meV per atom in an insulator, and up to 20 in a metal. Where both functionals give a crystal no moments and a gap of over 0.15 eV, and r²SCAN shows that the coarser mesh displaces its structure, that is corrected in the same way.", "caveats": ["Elemental Ni's magnetic order and energy are in doubt, since its d orbitals have several states. In our tests in HSE06, a ferromagnet of lower symmetry lay 0.05 eV per atom below the cubic one that was compared."]}, "notes": ["Elemental Ni's magnetic order and energy are in doubt, since its d orbitals have several states. In our tests in HSE06, a ferromagnet of lower symmetry lay 0.05 eV per atom below the cubic one that was compared."], "structure": {"cell": {"a": 6.142}, "sites": [["Hf", "4a", 0, 0, 0], ["Ni", "4c", 0.25, 0.25, 0.25], ["Sn", "4b", 0.5, 0.5, 0.5]], "relaxed_in": "B3LYP", "starting_structure": "a calculated one from the Materials Project", "before_relaxation": {"space_group": "F-43m", "cell": {"a": 6.069}, "sites": [["Hf", "4a", 0, 0, 0], ["Ni", "4c", 0.25, 0.25, 0.25], ["Sn", "4b", 0.5, 0.5, 0.5]]}}, "values": {"volume_Å3_per_atom": 19.31, "density_g_per_cm3": 10.2, "formation_energy_eV_per_atom": -0.677, "band_gap_eV": 0.94, "least_direct_gap_eV": 1.9, "magnetic_order": "none"}, "notes_on_the_results": {"notes": ["Relaxed HfNiSn: space group F-43m, 3 atoms in the primitive cell, 19.31 Å³ per atom, 10.20 g/cm³", "Neighbours: Hf has 4 Ni at 2.66 Å and 6 Sn at 3.07 Å. Ni has 4 Sn at 2.66 Å and 4 Hf at 2.66 Å. Sn has 4 Ni at 2.66 Å and 6 Hf at 3.07 Å.", "Formation energy: −0.677 eV per atom, from hcp Hf (space group P6_3/mmc), ferromagnetic fcc Ni (space group Fm-3m) and grey Sn (space group Fd-3m).", "Magnetism: no moments. No lower state with moments came from a search in r²SCAN, or from a start with high spins in B3LYP.", "r²SCAN had relaxed the crystal to 18.70 Å³ per atom.", "Band gap (B3LYP): 0.94 eV, indirect, from Γ to X. The least direct gap is 1.90 eV, at X. On this structure r²SCAN's gap is 0.48 eV, and its least direct gap is 1.41 eV."]}, "run_times": {"this_calculation": ["r²SCAN single point, 5 runs (3 atoms): from 4 s (6×6×6 k-mesh, spin-polarised) to 4 s (5×5×5 k-mesh) on 4 vCPUs (AMD EPYC), summing to 20 s.", "r²SCAN relaxation (3 atoms, 7×7×7 k-mesh, 4 steps): 4 s on 4 vCPUs (AMD EPYC).", "B3LYP single point, 3 runs (3 atoms): from 8 s (5×5×5 k-mesh) to 15 s (6×6×6 k-mesh) on 16 vCPUs, summing to 34 s.", "B3LYP single point (3 atoms, 5×5×5 k-mesh, spin-polarised): 55 s on 16 vCPUs (Intel Xeon).", "B3LYP relaxation (3 atoms, 5×5×5 k-mesh, 4 steps): 17 s on 16 vCPUs (AMD EPYC).", "r²SCAN single point with band energies, 3 runs (3 atoms, 7×7×7 k-mesh): from 5 s (bands at 72 k-points) to 5 s (bands at 11 k-points) on 4 vCPUs (AMD EPYC), summing to 15 s.", "B3LYP single point with band energies (3 atoms, 6×6×6 k-mesh, bands at 1 k-point): 13 s on 16 vCPUs (Intel Xeon).", "Together these used 34 vCPU-minutes."]}}